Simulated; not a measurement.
{"formula": "BaOsF6", "space_group": "R-3", "property": "electric field gradients and quadrupole couplings", "method": {"name": "r²SCAN", "program": "dft", "known_error": "These runs use the DFT code's usual PAW data, as the ground state did."}, "notes": ["The gradients are for atoms at rest. Vzz is the tensor's principal value of largest size. A coupling is the size of eQVzz/h, for the isotope's tabulated quadrupole moment Q (Stone, IAEA, INDC(NDS)-0833, 2021).", "Spin–orbit coupling is left out, which can move the gradients at and beside Os. In our tests it moved some heavy elements' by next to nothing, and Bi's in Bi₂Se₃ by over half.", "We haven't compared a gradient at Os with measurement, so the known error doesn't cover it.", "The gradients are those of the magnetic state, whose order, uneven filling of the orbitals or slight distortion can give a site a gradient or an asymmetry that the structure's symmetry forbids. Where it makes a site's atoms differ, the largest is given. An NQR line leaves out the hyperfine field of that order, which would split it.", "The gradient at Os depends on how its open d shell is filled, which spin–orbit coupling, left out here, can change. In our tests on four salts of Fe with nearly degenerate d orbitals, the splittings were mostly 1.6 to 3 times too large.", "The remaining notes are on the crystal's structure and ground state.", "With spin–orbit coupling a gap in r²SCAN is usually too narrow, so it needn't be nearer the real one than the gap without.", "The magnetic orders were compared without spin–orbit coupling, which is strong on Os, and can change which is lowest.", "r²SCAN can choose the wrong magnetic order, or give one to a crystal that really has none."], "caution": "The crystal's structure or ground state is in some doubt; see the notes after the results.", "values": {"sites": {"Ba": {"Vzz_1e21_V_per_m2": 4.77, "asymmetry": 0.0, "isotope": "137Ba", "quadrupole_coupling_size_MHz": 27.2, "highest_NQR_line_MHz": 13.6}, "Os": {"Vzz_1e21_V_per_m2": -52.4, "asymmetry": 0.0, "Vzz_axis": "along c", "isotope": "189Os", "quadrupole_coupling_size_MHz": 1090, "highest_NQR_line_MHz": 545}, "F": {"Vzz_1e21_V_per_m2": 13.4, "asymmetry": 0.1}}}, "structure": {"cell": {"a": 7.445, "c": 7.173}, "sites": [["Ba", "3a", 0, 0, 0], ["Os", "3b", 0, 0, 0.5], ["F", "18f", 0.0706, 0.2363, 0.6621]], "relaxed_in": "r²SCAN", "starting_structure": "a calculated one from the Open Quantum Materials Database"}, "ground_state": {"method": "r²SCAN", "program": "dft", "energy_above_hull_meV_per_atom": 0, "magnetic_order": "ferromagnetic", "kind_of_order_is_decided_in_this_method": false}, "notes_on_the_results": {"notes": ["By Löwdin's projections in the DFT code, Os's d orbitals hold 5.72 electrons, and dxy + dx²−y² − (dxz + dyz)/2 − dz² is −0.67, with z along the axis of Vzz. These counts move charge from anions to cations, so they compare only between sites with like neighbours, and to about 0.03 electron. A positive imbalance makes Vzz more positive, but uneven p orbitals, which aren't counted, often outweigh it.", "The remaining notes are on the crystal's structure and ground state.", "The magnetic order is undecided, since the lowest states are too close to rank with confidence.", "Without a U, the gap in r²SCAN of a compound with moments on an open d shell can be several times too narrow.", "By the formula's charges, its Os has four 5d electrons, and in an octahedron spin–orbit coupling usually leaves such an ion with no moment (J = 0). So the real crystal may well have no moments on Os, and no order of them. In our tests K₂OsBr₆ and Ba₂YIrO₆ kept their moments even with the coupling, though both are really non-magnetic (Warzanowski et al., doi:10.1103/PhysRevB.108.125120, 2023; and Hammerath et al., arXiv:1707.06027, 2017)."]}, "run_times": {"this_property": ["r²SCAN single point with electric field gradients (8 atoms, 432 k-points, spin-polarised): 77 s on 4 vCPUs (Intel Xeon).", "r²SCAN single point (8 atoms, 432 k-points, spin-polarised): 42 s on 4 vCPUs (AMD EPYC).", "Together these used 7.9 vCPU-minutes."]}}